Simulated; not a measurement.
{"formula": "SrPtZn6", "space_group": "P4/mmm", "property": "relaxed structure and formation energy", "method": {"name": "r²SCAN", "program": "dft", "known_error": "On alloys and other crystals with few anions or none in our tests, it missed measured formation enthalpies by 0.05 eV per atom and volumes by 1.5% on average. Its competing phases and elements may have used any of our builds. Put on one zero, their energies agreed within 0.13 meV per atom in nine of ten, but about one magnetic run in fifty ended in another state."}, "notes": ["A learned potential took the relaxation's first steps, and DFT finished it. No distortion of lower symmetry was looked for, except any that an order of spins or orbitals brings, so the crystal may be unstable against one.", "The values with spin–orbit coupling rest on a further run, with no atom moved. All the others leave it out.", "The hull is built from a list of measured and predicted phases of these elements, in the same method. Most of those were relaxed by a learned potential and then loosely by DFT, which in a few left the potential's cell as it was.", "In our tests the cohesive energies of 22 transition metals missed by 0.4 eV per atom on average, and a compound carries its elements' errors in proportion.", "The states at the Fermi level are averaged over about 0.1 eV.", "A label such as Zn1 counts that element's sites, in the structure's order.", "The formation energy is relative to fcc Sr (ferromagnetic in r²SCAN, unlike the real metal; the moments lower that metal by about 8 meV per Sr atom), fcc Pt and hcp Zn.", "Our list of phases has no other structure of this formula, so none was compared."], "values": {"formation_energy_eV_per_atom": -0.293, "energy_above_hull_meV_per_atom": 117, "cohesive_energy_eV_per_atom": 2.33, "band_gap_eV": 0.0, "states_at_fermi_level_per_eV_per_atom": 0.45, "unenhanced_sommerfeld_coefficient_mJ_per_K2_per_mol_of_atoms": 1.07, "density_g_per_cm3": 7.42, "volume_Å3_per_atom": 18.89, "magnetic_order": "none", "formation_energy_with_spin_orbit_eV_per_atom": -0.285, "band_gap_with_spin_orbit_eV": 0.0, "states_at_fermi_level_with_spin_orbit_per_eV_per_atom": 0.46, "dimensions_of_bonding": 3, "is_polar": false, "nearest_neighbours_Å": {"Zn–Zn": 2.52, "Pt–Zn": 2.56, "Sr–Zn": 3.33}, "neighbours": {"Sr": "16 Zn (8 at 3.33 and 8 at 3.42 Å)", "Pt": "8 Zn at 2.56 Å [cube]", "Zn1": "5 Zn (1 at 2.52 and 4 at 2.58 Å) and 4 Sr at 3.33 Å", "Zn2": "2 Pt at 2.56 Å, 7 Zn (2 at 2.58, 1 at 2.70 and 4 at 3.08 Å) and 2 Sr at 3.42 Å"}, "shortest_distances_of_other_pairs_Å": {"Sr–Pt": 3.99}, "lowest_mixture_of_other_formulas": [{"formula": "Sr4Zn51", "space_group": "R-3", "share_of_atoms": 0.539, "formation_energy_eV_per_atom": -0.219, "structure_is_from": "the Materials Project"}, {"formula": "SrPt2Zn4", "space_group": "P4_2/mnm", "share_of_atoms": 0.275, "formation_energy_eV_per_atom": -0.633, "structure_is_by_analogy": true}, {"formula": "SrPtZn2", "space_group": "Pnma", "share_of_atoms": 0.186, "formation_energy_eV_per_atom": -0.632, "structure_is_by_analogy": true}], "energy_above_that_mixture_meV_per_atom": 117}, "structure": {"cell": {"a": 4.353, "c": 7.976}, "sites": [["Sr", "1a", 0, 0, 0], ["Pt", "1b", 0, 0, 0.5], ["Zn", "2h", 0.5, 0.5, 0.1578], ["Zn", "4i", 0, 0.5, 0.3308]], "relaxed_in": "r²SCAN", "before_relaxation": {"source": "a calculated one from the Alexandria database", "space_group": "P4/mmm", "cell": {"a": 4.473, "c": 7.831}, "sites": [["Sr", "1a", 0, 0, 0], ["Pt", "1b", 0, 0, 0.5], ["Zn", "2h", 0.5, 0.5, 0.1597], ["Zn", "4i", 0, 0.5, 0.3292]]}}, "notes_on_the_results": {"notes": ["No lower state came from starting with parallel spins."]}, "run_times": {"relaxation_and_ground_state": ["The learned potential PET-MAD, first guess at the structure, which DFT may not use (8 atoms): 11 s on 4 vCPUs (Intel Xeon).", "r²SCAN single point, 5 runs (8 atoms): from 9 s (192 k-points, light settings) to 18 s (192 k-points, spin-polarised, light settings) on 4 vCPUs (Intel Xeon), summing to 73 s.", "r²SCAN relaxation (8 atoms, 294 k-points, 6 steps): 19 s on 4 vCPUs (Intel Xeon).", "r²SCAN relaxation (8 atoms, 576 k-points, 5 steps): 10 s on 16 vCPUs (AMD EPYC).", "r²SCAN single point with band energies (8 atoms, 294 k-points, bands at 160 k-points): 24 s on 4 vCPUs (Intel Xeon).", "r²SCAN single point with density of states (8 atoms, 128 k-points, 1,024-point k-mesh for the density of states): 26 s on 4 vCPUs (Intel Xeon).", "r²SCAN+SOC single point with density of states (8 atoms, 128 k-points, 1,024-point k-mesh for the density of states): 14 s on 16 vCPUs (AMD EPYC).", "Together these used 17 vCPU-minutes."]}}